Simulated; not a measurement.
{"series": "CH3NCH2CHN(CH2)CH3*, on the clean faces of conductors", "what_changes": "the face", "about": "These values are gathered from the members' own records, and the series may have further members that aren't given here. A pair of members is compared in the methods that have both. The methods disagree on it if two put it in opposite orders, each by more than any stated margin, and it's otherwise too close to tell if one is within that margin. Signs are counted likewise. A percentage is null where the mean size is within the margin. Agreement between methods doesn't show that they're right.", "quantities": [{"quantity": "the energy of 5 CH4(g) + 2 NH3(g) → CH3NCH2CHN(CH2)CH3* + 7.5 H2(g), in eV", "methods_and_checks": ["Plane-wave PAW DFT. rev-vdW-DF2 made the structures and vibrations, from starts that learned potentials proposed, and r²SCAN+rVV10, optB88-vdW and RPBE are single points on those structures. optB88-vdW is close kin to rev-vdW-DF2, so their agreement shows little, and RPBE has no dispersion, so it binds large fragments too weakly. A star marks what is adsorbed. Each fragment is alone in its cell on a clean face, where a film that grows is crowded and rough. Energies are electronic, with no zero-point energy unless they say so. Against 9 binding energies of H, O and small molecules on Ru, Rh and Ir, derived from measurements, the mean absolute error was 0.33 eV (29% of the mean size) in rev-vdW-DF2, 0.49 (43%) in r²SCAN+rVV10, 0.33 (29%) in optB88-vdW and 0.29 (25%) in RPBE. In rev-vdW-DF2, all of them were too strong. RPBE's error is mostly that of NH₃ and two alkanes, which it binds too weakly or not at all. In rev-vdW-DF2, 7 differences between them of over 0.2 eV (0.61 on average) were 25% off, and 100% had the right sign. So rev-vdW-DF2 missed our pass mark (0.2 eV and 25%, with differences under 50% off and 85% right in sign). Trends between faces are barely tested. No measured case had a halogen, a precursor or a large ligand, or was on Mo or a compound."], "members": [{"member": "CoSi(100)", "rev-vdW-DF2": 4.18, "r²SCAN+rVV10": 4.67, "optB88-vdW": 4.13, "RPBE": 6.97}, {"member": "NiSi(111)", "rev-vdW-DF2": 3.64, "r²SCAN+rVV10": 4.0, "optB88-vdW": 3.55, "RPBE": 6.28}], "agreement": {"margin": 0.05, "all methods but RPBE": {"on_each_member's_sign": {"agree": 2, "disagree": 0}, "on_each_pair's_order": {"agree": 1, "disagree": 0}}, "all methods": {"on_each_member's_sign": {"agree": 2, "disagree": 0}, "on_each_pair's_order": {"agree": 1, "disagree": 0}}, "r²SCAN+rVV10 against rev-vdW-DF2": {"on_each_member's_sign": {"agree": 2, "disagree": 0}, "on_each_pair's_order": {"agree": 1, "disagree": 0}, "mean_difference": 0.425, "mean_absolute_difference_as_percent_of_the_mean_size": 10.9, "mean_absolute_difference_in_changes_between_members_as_percent_of_their_mean_size": 24.1}, "optB88-vdW against rev-vdW-DF2": {"on_each_member's_sign": {"agree": 2, "disagree": 0}, "on_each_pair's_order": {"agree": 1, "disagree": 0}, "mean_difference": -0.07, "mean_absolute_difference_as_percent_of_the_mean_size": 1.8, "mean_absolute_difference_in_changes_between_members_as_percent_of_their_mean_size": 7.4}, "RPBE against rev-vdW-DF2": {"on_each_member's_sign": {"agree": 2, "disagree": 0}, "on_each_pair's_order": {"agree": 1, "disagree": 0}, "mean_difference": 2.71, "mean_absolute_difference_as_percent_of_the_mean_size": 69.4, "mean_absolute_difference_in_changes_between_members_as_percent_of_their_mean_size": 27.8}}}]}